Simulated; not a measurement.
{"step": "CF4* → CF3* + F*", "face": "Cu(111)", "about": "Part of a network of reactions for the thermal atomic layer deposition of Cu on itself. The slab was cut from the crystal at rev-vdW-DF2's lattice (a = 3.608 Å), and is 6.2 Å thick, with its lowest 50% of atoms held. In rev-vdW-DF2's tests of this slab with Cl, CO and an adatom, a finer k-mesh than the energies' moved an energy of adsorption by up to 0.02 eV (1.4%), a wider cell (where the site was the same) by 0.03 eV (2.2%), and more held layers by 0.04 eV (3.0%), where the percentages are of those energies' mean size.", "method": "Plane-wave PAW DFT in our DFT code. rev-vdW-DF2 made the structures and vibrations, from starts that learned potentials proposed, and r²SCAN+rVV10, optB88-vdW and RPBE are single points on those structures. optB88-vdW is close kin to rev-vdW-DF2, so their agreement shows little, and RPBE has no dispersion, so it binds large fragments too weakly. A star marks what is adsorbed. Each fragment is alone in its cell on a clean face, where a film that grows is crowded and rough. Energies are electronic, with no zero-point energy unless they say so. The slab is Cu64, with its lowest 32 atoms held, in a cell of 0.90 nm² by 25 Å, with a dipole correction. Its k-mesh is 2×2 shifted for structures and 4×4 shifted for energies, which are extrapolated from a Gaussian smearing of 0.2 eV. Each energy had a search for lower electronic states. rev-vdW-DF2's also tested for a magnet, and the other methods have spin only where it found one. Wavenumbers are with the slab held still, so by the reduced mass the stretch of a bond to one of its atoms is too low, by up to about half where that atom is much the lighter. Reactants and products are each at their lowest found, and apart, from runs that aren't among those timed here. Free molecules and solids were relaxed in rev-vdW-DF2 too, in cells and meshes of their own, and each method has one cutoff for them and the slab. Atoms count as bonded within 1.22 times the sum of their covalent radii plus 0.1 Å, and hollows of different stacking aren't told apart.", "search": "The learned potential PET-MAD began 18 scans and 40 guesses with the bonds half made, and refined the lowest, which it also tried at 24 other places. Another learned potential climbed from 32 copies of the lowest tops. DFT tried 4 of the lowest paths, and a lower one may exist. Moves between sites and conformers are taken to be faster than the step. One calculator jumped between all these structures, which is the likely cause of any warning on its trajectory's energy.", "known_errors": ["Against 15 barriers of small molecules on Ru, Rh, Ir and NiAl, derived from measurements (three are those of functionals that match molecular beams, one of them RPBE), the mean absolute error was 0.41 eV (46% of the mean size) in rev-vdW-DF2, 0.50 (55%) in r²SCAN+rVV10, 0.35 (39%) in optB88-vdW and 0.16 (18%) in RPBE. On average rev-vdW-DF2 put the 7 from the gas 0.56 eV (77%) too low, the 5 splittings on the surface 0.29 eV (31%) too low and the 3 recombinations 0.28 eV (22%) too high. In rev-vdW-DF2, 29 differences between them of over 0.2 eV (0.87 on average) were 58% off, and 86% had the right sign. So rev-vdW-DF2 missed our pass mark (0.2 eV and 25%, with differences under 50% off and 85% right in sign). RPBE met it. Trends between faces are barely tested. No measured case had a halogen, a precursor or a large ligand, or was on Mo or a silicide.", "A random 162 steps were searched again on PET-MAD alone, about three times as hard and from another seed. In rev-vdW-DF2 its top was over 0.1 eV lower (about 14% of a typical barrier) in 24, and that much higher in 11. Only 10 of the lower ones were converged saddles that lead to the products, and those were at most 0.5 eV lower.", "As a test of the program alone, VASP made r²SCAN+rVV10 single points on the same structures for 1099 steps of smaller fragments without spin. Its barriers differed from our DFT code's by a mean 0.004 eV (0.6% of their mean size), and by at most 0.03."], "outcome": "The top is a saddle that was converged on DFT's forces, with a negative curvature along its mode. DFT relaxations from its two sides gave the structures before and after it. Those could stop at 0.05 eV/Å, so either may be a shelf and no true minimum.", "top_above_the_reactants_eV": {"rev-vdW-DF2": 1.81, "r²SCAN+rVV10": 1.75, "optB88-vdW": 1.74, "RPBE": 1.98, "range": "0.24 eV, 13% of their mean size (0.07 eV without RPBE)"}, "top_above_the_free_molecule_eV": {"rev-vdW-DF2": 1.68, "r²SCAN+rVV10": 1.55, "optB88-vdW": 1.54, "RPBE": 2.06, "range": "0.52 eV, 30% of their mean size (0.14 eV without RPBE)", "signs": "agree"}, "reaction_energy_eV": {"rev-vdW-DF2": 0.23, "r²SCAN+rVV10": -0.05, "optB88-vdW": 0.13, "RPBE": 0.73, "range": "0.78 eV, 274% of their mean size (0.28 eV without RPBE)", "signs": "differ"}, "rates": {"about": "By transition-state theory, at kT/h over the highest in free energy of the top and the two sides, with no tunnelling, diffusion or count of equivalent paths. Where two fragments meet, a constant is per site, and is to be multiplied by both coverages. The adsorbate's atoms vibrate harmonically on a rigid slab, with imaginary modes and those under 50 cm⁻¹ raised to that, which understates the entropy of what is loosely bound.", "°C": [200, 300, 400], "forward": {"rev-vdW-DF2_zero_point_change_to_the_top_eV": -0.1, "rev-vdW-DF2_prefactor_over_the_top_at_300_°C_per_s": "1.7e+13", "log10_rate_constant_per_s": {"rev-vdW-DF2": [-5.1, -1.8, 0.5], "r²SCAN+rVV10": [-4.5, -1.3, 1.0], "optB88-vdW": [-4.3, -1.2, 1.1], "RPBE": [-6.9, -3.3, -0.7], "range": [2.6, 2.1, 1.8], "range_without_RPBE": [0.8, 0.6, 0.6]}}, "backward": {"rev-vdW-DF2_zero_point_change_to_the_top_eV": -0.01, "rev-vdW-DF2_prefactor_over_the_top_at_300_°C_per_s": "5.9e+13", "log10_rate_constant_per_s": {"rev-vdW-DF2": [-3.1, -0.1, 2.0], "r²SCAN+rVV10": [-5.4, -2.0, 0.3], "optB88-vdW": [-3.3, -0.3, 1.8], "RPBE": [0.5, 2.9, 4.5], "range": [5.9, 4.9, 4.2], "range_without_RPBE": [2.3, 1.9, 1.7]}}, "from_the_gas": {"about": "Of an ideal gas that is trapped at every collision, and then either leaves or takes this step, on 15 sites a nm².", "collisions_per_site_and_s_at_10_Pa": [8600.0, 7800.0, 7200.0], "log10_chance_per_collision": {"rev-vdW-DF2": [-18.7, -15.5, -13.2], "r²SCAN+rVV10": [-17.3, -14.3, -12.2], "optB88-vdW": [-17.3, -14.3, -12.1], "RPBE": [-22.8, -18.8, -16.0], "range": [5.5, 4.5, 3.9], "range_without_RPBE": [1.4, 1.2, 1.1]}}}, "in_rev-vdW-DF2": {"apart": {"CF4*": "no bond to the slab", "F*": "F to 3 Cu", "CF3*": "C to 1 Cu"}, "along_the_path": {"before": {"eV_against_the_top_on_the_structures_mesh": -1.77, "parting_F1–C2_Å": 1.34, "bonded": "no bond to the slab"}, "top": {"eV_against_the_top_on_the_structures_mesh": 0.0, "parting_F1–C2_Å": 2.14, "bonded": "F to 3 Cu"}, "after": {"eV_against_the_top_on_the_structures_mesh": -1.56, "parting_F1–C2_Å": 3.33, "bonded": "F to 3 Cu; C to 1 Cu"}}, "at_the_top": {"bonds_to_the_slab_Å": {"F1–Cu(s)": [2.16, 2.17, 2.23]}, "own_bonds_Å": {"C2–F3": 1.32, "C2–F4": 1.32, "C2–F5": 1.32}, "bader_charge_e": -0.53, "bader_charges_e": {"F1": -0.66, "C2": 1.99, "F3": -0.62, "F4": -0.62, "F5": -0.62}, "work_function_eV": {"clean": 5.02, "with_it": 4.96}, "d_band_centre_of_the_bonded_atoms_when_clean_eV": -2.44, "moment_of_the_cell_μB": 0.64, "largest_move_of_a_slab_atom_Å": 0.06, "wavenumbers_cm-1": "216i 7 9 17 63 76 95 133 159 492 492 659 908 1204 1212", "structure_Å": "F1 0.00 0.00 1.58; C2 0.45 -0.53 3.60; F3 -0.24 0.27 4.40; F4 1.75 -0.38 3.75; F5 0.08 -1.80 3.73; Cu(s) -0.06 -1.50 0.01; Cu(s) -1.38 0.79 0.02; Cu(s) 1.27 0.80 0.02"}}, "notes": ["No barrier was sought between the gas and its adsorbed state."], "run_times": ["a search for a fragment's poses with the learned potential PET-MAD (69 atoms): 310 s on 16 vCPUs (AMD EPYC).", "a search for a step's saddles with the learned potential PET-MAD (69 atoms): 1,248 s on 16 vCPUs (Intel Xeon).", "rev-vdW-DF2 search for a saddle and its ends in our DFT code, with the learned potential PET-MAD choosing the steps, 3 runs (69 atoms): 675 to 1,216 s each on 16 vCPUs (AMD EPYC).", "rev-vdW-DF2 relaxation of a slab in our DFT code (64 atoms): 33 s on 16 vCPUs (AMD EPYC).", "rev-vdW-DF2 single point on a slab in our DFT code, with a search for lower electronic states, 3 runs (64 to 69 atoms): 22 to 527 s each on 16 vCPUs (AMD EPYC).", "r²SCAN+rVV10 single point on a slab in our DFT code, with a search for lower electronic states (64 atoms): 210 s on 16 vCPUs (AMD EPYC).", "optB88-vdW single point on a slab in our DFT code, with a search for lower electronic states (64 atoms): 73 s on 16 vCPUs (Intel Xeon).", "RPBE single point on a slab in our DFT code, with a search for lower electronic states (64 atoms): 50 s on 16 vCPUs (AMD EPYC).", "searches for saddles and their ends with a learned potential, and not DFT (69 atoms): 49 s on one shared H100.", "r²SCAN+rVV10 single point on a slab in our DFT code, with a search for lower electronic states, 2 runs (69 atoms): 288 to 664 s each on 32 vCPUs (Intel Xeon).", "optB88-vdW single point on a slab in our DFT code, with a search for lower electronic states, 2 runs (69 atoms): 209 to 318 s each on 32 vCPUs (AMD EPYC, Intel Xeon).", "RPBE single point on a slab in our DFT code, with a search for lower electronic states, 2 runs (69 atoms): 370 to 482 s each on 32 vCPUs (Intel Xeon).", "rev-vdW-DF2 force constants of an adsorbate by finite differences in our DFT code, 2 runs (69 atoms): 477 to 1,342 s each on 16 vCPUs (AMD EPYC, Intel Xeon).", "rev-vdW-DF2 single point on a slab in our DFT code, with a search for lower electronic states (69 atoms): 260 s on 32 vCPUs (Intel Xeon)."]}